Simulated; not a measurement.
{"material": "Ca₀.₅Pb₀.₅Zr₀.₂₅Hf₀.₇₅O₃/La₀.₅Bi₀.₅Sc₀.₅Lu₀.₅O₃ on La₀.₅Bi₀.₅Sc₀.₅Lu₀.₅O₃(001)", "family": "junctions of perovskite oxides", "design": {"substrate": "La0.5Bi0.5Sc0.5Lu0.5O3", "face": "001", "first": "Ca0.5Pb0.5Zr0.25Hf0.75O3", "second": "La0.5Bi0.5Sc0.5Lu0.5O3"}, "junction": "Ca₀.₅Pb₀.₅Zr₀.₂₅Hf₀.₇₅O₃/La₀.₅Bi₀.₅Sc₀.₅Lu₀.₅O₃ on La₀.₅Bi₀.₅Sc₀.₅Lu₀.₅O₃(001)", "structure": "perovskite", "substrate": "La₀.₅Bi₀.₅Sc₀.₅Lu₀.₅O₃", "face": "(001)", "method": {"program": "dft", "version": "0.2.0 for most permittivities and relaxations of superlattices", "settings": "PAW at 520 eV. Each layer is relaxed in r²SCAN as a strained bulk crystal. Its band edges are those of a dielectric-dependent hybrid, which is PBE0 with its share of exact exchange set once to the inverse of the layer's electronic permittivity in r²SCAN. r²SCAN adds the shifts from a finer k-mesh and from spin–orbit coupling. The potentials at the atoms of an r²SCAN superlattice line up the two layers, whose middles are held while the interfaces relax, and the barriers are the mean of its two interfaces'."}, "check_against_measurements": {"summary": "The barrier for holes was compared with five measured junctions (Schafranek et al., 2011; Treske et al., 2015; Baniecki et al., 2017; Kim et al., 2019; Hoffmann et al., 2026), which are too few for a verdict. Two of the five are photoemission values that their authors think 0.3 and 0.4 eV too small, and two more junctions were left out since laboratories disagree. Its mean error was 0.58 eV in a value, more than the measured values' mean size of 0.34 eV, and 0.43 eV in a change between two junctions, which beats predicting no change (0.73 eV) only through one of the five. Two barriers calculated as 1.1 eV were measured as 0.16 and 0.30 eV, and one calculated as −0.54 eV as 0.15 eV. HSE06, which hadn't been chosen beforehand, did better on the same five, with 0.37 eV in a value and 0.16 eV in a change. The barrier for electrons did worse than predicting no change, with a mean error of 1.2 eV on six junctions, whose values were derived from valence offsets and gaps, or from tunnelling fits that their authors call underestimates (Kim et al., 2017 and 2019; Cho et al., 2021). Alloys and the gaps are unchecked.", "properties": {"barrier for holes": {"bar": "missed, with too few cases, an error in a change of 0.43 eV, against a bar of 0.35 and 0.73 for predicting no change, and an error in a value of 0.58 eV, against a bar of 0.17", "least_change_taken_as_resolved": "0.75 eV"}}, "failed": {"barrier for electrons": "an error in a change of 0.83 eV, against a bar of 0.13 and 0.27 for predicting no change"}}, "warnings": "An alloy is one small ordered cell, the interfaces are undoped, and the atoms don't vibrate. Whether a layer could be grown, or would relax its strain, separate or take another structure, is untested. Each bulk layer keeps a centre of inversion, so a ferroelectric is calculated unpolarised. The superlattice's free planes can polarise. In five junctions with a titanate, barring their moves in the plane changed the r²SCAN line-up by up to 0.05 eV. Relaxed in the DFT code's r²SCAN, eleven alloys' lattice constants lay from 0.1% below to 0.8% above the interpolated ones, so an alloy's strains can be out by that much. Two B cations in equal amounts are in rock-salt order, whose gap may be far from a random alloy's. The layers share an AO plane at one interface and a BO₂ plane at the other, and the barriers are the mean of the two. Those planes leave no charge even where the cations' valences differ, so any electron gas is left out.", "definitions": "The barrier for electrons is the second layer's conduction edge less the first's, and that for holes is the first's valence edge less the second's. Of the four methods, the last is the result, and the only one that the check against measurements speaks of. The substrate only sets the lattice in the plane. Strain is positive under tension, against a lattice that in an alloy is interpolated linearly between calculated ones.", "barriers_from_the_first_layer_into_the_second_eV": {"r²SCAN": {"electrons": -0.232, "holes": 0.127}, "HSE06": {"electrons": -0.226, "holes": 0.202}, "dielectric-dependent hybrid": {"electrons": -0.246, "holes": 0.156}, "that hybrid with spin–orbit coupling": {"electrons": -0.633, "holes": 0.144}}, "calculated_alignment": "staggered (type II)", "layers": [{"material": "Ca₀.₅Pb₀.₅Zr₀.₂₅Hf₀.₇₅O₃", "is_an_ordered_model_of_an_alloy": true, "strains_along_the_cell_vectors_in_the_plane_percent": [1.26, 1.26], "principal_strains_in_the_plane_percent": [1.26, 1.26], "strain_along_the_growth_percent": -0.81, "mean_bonds_A": {"Zr–O": 2.113, "Hf–O": 2.095}, "mean_B_O_B_angles_degrees": {"in the plane": 153.8, "across the plane": 150.0}, "electronic_permittivity_r2scan": 4.89, "share_of_exact_exchange": 0.205, "orbitals_of_the_edges_r2scan": {"valence": {"O 2p": 0.757, "Pb 6s": 0.232, "Pb 6p": 0.006}, "conduction": {"O 2s": 0.011, "O 2p": 0.033, "Zr 4d": 0.469, "Hf 5d": 0.405, "Pb 6p": 0.075}}, "gap_eV": {"r²SCAN": 3.656, "HSE06": 4.333, "dielectric-dependent hybrid": 4.706, "that hybrid with spin–orbit coupling": 4.431}, "structure_before_relaxing_A": {"symbols": ["O", "O", "O", "O", "O", "O", "O", "O", "O", "O", "O", "O", "Zr", "Hf", "Hf", "Hf", "Ca", "Pb", "Ca", "Pb"], "cell": [[5.807, 0.0, 0.0], [0.0, 5.807, 0.0], [0.0, 0.0, 8.050509]], "positions": [[1.306575, 1.596925, -0.201251], [4.210075, 1.306575, 0.201251], [1.596925, 4.500425, -0.201251], [4.500425, 4.210075, 0.201251], [0.290367, 0.0, 2.012627], [2.613133, 2.9035, 2.012627], [1.306575, 1.596925, 4.226505], [4.210075, 1.306575, 3.824004], [1.596925, 4.500425, 4.226505], [4.500425, 4.210075, 3.824004], [-0.290367, 0.0, 6.037882], [3.193867, 2.9035, 6.037882], [0.0, 0.0, 0.0], [2.9035, 2.9035, 0.0], [0.0, 0.0, 4.025255], [2.9035, 2.9035, 4.025255], [2.9035, 0.0, 2.012627], [0.0, 2.9035, 2.012627], [2.9035, 0.0, 6.037882], [0.0, 2.9035, 6.037882]]}, "structure_after_relaxing_A": {"symbols": ["O", "O", "O", "O", "O", "O", "O", "O", "O", "O", "O", "O", "Zr", "Hf", "Hf", "Hf", "Ca", "Pb", "Ca", "Pb"], "cell": [[5.807, 0.0, 0.0], [0.0, 5.807, 0.0], [0.000757, -0.002301, 8.045334]], "positions": [[1.282701, 1.630131, 7.686718], [4.104678, 1.218102, 0.413917], [1.703078, 4.586597, 7.631417], [4.525056, 4.174568, 0.358617], [0.574016, 0.008959, 2.019726], [2.458195, 3.135406, 2.01244], [1.292334, 1.609531, 4.378793], [4.128979, 1.228064, 3.612495], [1.678778, 4.576636, 4.432839], [4.515423, 4.195168, 3.666541], [5.23374, -0.01126, 6.025609], [3.349562, 2.669293, 6.032894], [0.0, -0.0, -0.0], [2.9035, 2.9035, -0.0], [0.000378, -0.00115, 4.022667], [2.903878, 2.90235, 4.022667], [2.956436, -0.224111, 2.016546], [-0.088415, 2.793041, 2.015878], [2.851321, 0.22181, 6.028789], [0.089172, 3.011658, 6.029456]]}}, {"material": "La₀.₅Bi₀.₅Sc₀.₅Lu₀.₅O₃", "is_an_ordered_model_of_an_alloy": true, "strains_along_the_cell_vectors_in_the_plane_percent": [0.0, 0.0], "principal_strains_in_the_plane_percent": [0.0, 0.0], "strain_along_the_growth_percent": 0.19, "mean_bonds_A": {"Sc–O": 2.124, "Lu–O": 2.212}, "mean_B_O_B_angles_degrees": {"in the plane": 142.9, "across the plane": 142.4}, "electronic_permittivity_r2scan": 5.12, "share_of_exact_exchange": 0.195, "orbitals_of_the_edges_r2scan": {"valence": {"O 2p": 0.779, "Lu 4f": 0.032, "La 5d": 0.01, "La 4f": 0.011, "Bi 6s": 0.142, "Bi 6p": 0.019}, "conduction": {"O 2s": 0.06, "O 2p": 0.166, "Sc 3d": 0.115, "Lu 5d": 0.088, "La 5d": 0.018, "La 4f": 0.026, "Bi 6s": 0.007, "Bi 6p": 0.51}}, "gap_eV": {"r²SCAN": 3.552, "HSE06": 4.309, "dielectric-dependent hybrid": 4.615, "that hybrid with spin–orbit coupling": 3.942}, "structure_before_relaxing_A": {"symbols": ["O", "O", "O", "O", "O", "O", "O", "O", "O", "O", "O", "O", "Sc", "Lu", "Lu", "Sc", "La", "Bi", "La", "Bi"], "cell": [[5.807, 0.0, 0.0], [0.0, 5.807, 0.0], [0.0, 0.0, 8.213]], "positions": [[1.306575, 1.596925, -0.205308], [4.210075, 1.306575, 0.205308], [1.596925, 4.500425, -0.205308], [4.500425, 4.210075, 0.205308], [0.290373, 0.0, 2.05325], [2.613127, 2.9035, 2.05325], [1.306575, 1.596925, 4.311808], [4.210075, 1.306575, 3.901192], [1.596925, 4.500425, 4.311808], [4.500425, 4.210075, 3.901192], [-0.290373, 0.0, 6.15975], [3.193873, 2.9035, 6.15975], [0.0, 0.0, 0.0], [2.9035, 2.9035, 0.0], [0.0, 0.0, 4.1065], [2.9035, 2.9035, 4.1065], [2.9035, 0.0, 2.05325], [0.0, 2.9035, 2.05325], [2.9035, 0.0, 6.15975], [0.0, 2.9035, 6.15975]]}, "structure_after_relaxing_A": {"symbols": ["O", "O", "O", "O", "O", "O", "O", "O", "O", "O", "O", "O", "Sc", "Lu", "Lu", "Sc", "La", "Bi", "La", "Bi"], "cell": [[5.807, 0.0, 0.0], [0.0, 5.807, 0.0], [0.001238, 0.037966, 8.22886]], "positions": [[1.082777, 1.799474, 7.683099], [4.016313, 1.062896, 0.389382], [1.791925, 4.78207, 7.839478], [4.725461, 4.045492, 0.545761], [0.616805, 0.224248, 2.008659], [2.185894, 3.116419, 2.098884], [1.169734, 1.821627, 4.683348], [3.938007, 1.140257, 3.7282], [1.870231, 4.704709, 4.50066], [4.638503, 4.023338, 3.545512], [5.191433, -0.186282, 6.220201], [3.622344, 2.728547, 6.129976], [0.0, 0.0, 0.0], [2.9035, 2.9035, 0.0], [0.000619, 0.018983, 4.11443], [2.904119, 2.922483, 4.11443], [2.930401, -0.233195, 2.06214], [-0.071339, 2.74003, 2.051104], [2.877837, 0.271161, 6.16672], [0.072577, 3.104936, 6.177756]]}}], "superlattice": {"thicknesses_A": {"Ca₀.₅Pb₀.₅Zr₀.₂₅Hf₀.₇₅O₃": 22.1, "La₀.₅Bi₀.₅Sc₀.₅Lu₀.₅O₃": 26.7}, "atoms_held": [1, 3, 6, 8, 11, 14, 17, 20, 23, 26, 29, 31, 34, 36, 39, 42, 45, 48, 51, 53, 56, 59, 63, 66, 70, 73, 76, 79, 82, 85, 89, 92, 95, 98, 102, 105, 108, 111, 115, 118], "structure_before_relaxing_A": {"symbols": ["O", "O", "O", "O", "O", "O", "O", "O", "O", "O", "O", "O", "O", "O", "O", "O", "O", "O", "O", "O", "O", "O", "O", "O", "O", "O", "O", "O", "O", "O", "O", "O", "O", "Zr", "Zr", "Zr", "Hf", "Hf", "Hf", "Hf", "Hf", "Hf", "Hf", "Hf", "Ca", "Ca", "Ca", "Pb", "Pb", "Pb", "Ca", "Ca", "Pb", "Pb", "Pb", "O", "O", "O", "O", "O", "O", "O", "O", "O", "O", "O", "O", "O", "O", "O", "O", "O", "O", "O", "O", "O", "O", "O", "O", "O", "O", "O", "O", "O", "O", "O", "O", "O", "O", "O", "O", "O", "O", "O", "Sc", "Sc", "Sc", "Lu", "Lu", "Lu", "Lu", "Lu", "Lu", "Lu", "Sc", "Sc", "Sc", "La", "La", "La", "Bi", "Bi", "Bi", "La", "La", "La", "La", "Bi", "Bi", "Bi"], "cell": [[5.807, 0.0, 0.0], [0.0, 5.807, 0.0], [0.006105, 0.117062, 48.868464]], "positions": [[1.288049, 1.749494, 48.509847], [1.282701, 1.630131, 7.686718], [1.283458, 1.62783, 15.732052], [4.105435, 1.215801, 8.459251], [4.106192, 1.2135, 16.504585], [1.708426, 4.70596, 48.454546], [1.703078, 4.586597, 7.631417], [1.703835, 4.584296, 15.676751], [4.525813, 4.172267, 8.403951], [4.52657, 4.169966, 16.449285], [0.574016, 0.008959, 2.019726], [0.574773, 5.813658, 10.06506], [0.57553, 5.811357, 18.110394], [2.458195, 3.135406, 2.01244], [2.458952, 3.133105, 10.057774], [2.459709, 3.130804, 18.103108], [1.292334, 1.609531, 4.378793], [1.293091, 1.60723, 12.424127], [1.293848, 1.604929, 20.469461], [4.128979, 1.228064, 3.612495], [4.129736, 1.225763, 11.657829], [4.130493, 1.223462, 19.703163], [1.678778, 4.576636, 4.432839], [1.679535, 4.574335, 12.478173], [1.680292, 4.572034, 20.523507], [4.515423, 4.195168, 3.666541], [4.51618, 4.192867, 11.711875], [4.516937, 4.190566, 19.757209], [5.23374, 5.79574, 6.025609], [5.234497, 5.793439, 14.070943], [3.349562, 2.669293, 6.032894], [3.350319, 2.666992, 14.078228], [3.351076, 2.664691, 22.123562], [0.0, -0.0, -0.0], [5.807757, 5.804699, 8.045334], [5.808514, 5.802398, 16.090668], [2.904257, 2.901199, 8.045334], [2.905014, 2.898898, 16.090668], [5.807378, 5.80585, 4.022667], [5.808135, 5.803549, 12.068001], [5.808892, 5.801248, 20.113335], [2.903878, 2.90235, 4.022667], [2.904635, 2.900049, 12.068001], [2.905392, 2.897748, 20.113335], [2.956436, 5.582889, 2.016546], [2.957193, 5.580588, 10.06188], [2.95795, 5.578287, 18.107214], [5.718585, 2.793041, 2.015878], [5.719342, 2.79074, 10.061212], [5.720099, 2.788439, 18.106546], [2.851321, 0.22181, 6.028789], [2.852078, 0.219509, 14.074123], [0.089172, 3.011658, 6.029456], [0.089929, 3.009357, 14.07479], [0.090686, 3.007056, 22.120124], [1.08393, 1.764672, 23.636123], [1.085168, 1.802638, 31.864982], [1.086406, 1.840604, 40.093842], [4.018704, 1.06606, 24.571266], [4.019942, 1.104026, 32.800126], [4.02118, 1.141992, 41.028986], [4.016313, 1.062896, 0.389382], [1.793078, 4.747268, 23.792502], [1.794316, 4.785234, 32.021361], [1.795554, 4.8232, 40.250222], [4.727852, 4.048656, 24.727645], [4.72909, 4.086622, 32.956504], [4.730328, 4.124588, 41.185364], [4.725461, 4.045492, 0.545761], [0.619196, 0.227412, 26.190542], [0.620434, 0.265378, 34.419403], [0.621672, 0.303344, 42.648262], [2.188285, 3.119583, 26.280768], [2.189523, 3.157549, 34.509628], [2.190761, 3.195515, 42.738488], [1.172125, 1.824791, 28.865232], [1.173363, 1.862757, 37.094092], [1.174601, 1.900723, 45.322952], [3.940398, 1.143421, 27.910084], [3.941636, 1.181387, 36.138944], [3.942874, 1.219353, 44.367803], [1.872622, 4.707873, 28.682544], [1.87386, 4.745839, 36.911404], [1.875098, 4.783805, 45.140264], [4.640894, 4.026502, 27.727396], [4.642132, 4.064468, 35.956256], [4.64337, 4.102434, 44.185115], [5.192586, 5.585916, 22.173225], [5.193824, 5.623882, 30.402085], [5.195062, 5.661848, 38.630944], [5.1963, 5.699814, 46.859804], [3.624735, 2.731711, 30.31186], [3.625973, 2.769677, 38.54072], [3.627211, 2.807643, 46.76958], [5.809391, 5.810164, 24.181884], [5.810629, 5.84813, 32.410744], [5.811867, 5.886096, 40.639604], [2.905891, 2.906664, 24.181884], [2.907129, 2.94463, 32.410744], [2.908367, 2.982596, 40.639604], [2.9035, 2.9035, 0.0], [5.81001, 5.829147, 28.296314], [5.811248, 5.867113, 36.525174], [5.812486, 5.905079, 44.754034], [2.90651, 2.925647, 28.296314], [2.907748, 2.963613, 36.525174], [2.908986, 3.001579, 44.754034], [2.932792, 5.576969, 26.244023], [2.93403, 5.614935, 34.472884], [2.935268, 5.652901, 42.701744], [5.738052, 2.743194, 26.232987], [5.73929, 2.78116, 34.461848], [5.740528, 2.819126, 42.690708], [2.87899, 0.236359, 22.119744], [2.880228, 0.274325, 30.348604], [2.881466, 0.312291, 38.577464], [2.882704, 0.350257, 46.806324], [0.074968, 3.1081, 30.35964], [0.076206, 3.146066, 38.5885], [0.077444, 3.184032, 46.81736]]}, "structure_after_relaxing_A": {"symbols": ["O", "O", "O", "O", "O", "O", "O", "O", "O", "O", "O", "O", "O", "O", "O", "O", "O", "O", "O", "O", "O", "O", "O", "O", "O", "O", "O", "O", "O", "O", "O", "O", "O", "Zr", "Zr", "Zr", "Hf", "Hf", "Hf", "Hf", "Hf", "Hf", "Hf", "Hf", "Ca", "Ca", "Ca", "Pb", "Pb", "Pb", "Ca", "Ca", "Pb", "Pb", "Pb", "O", "O", "O", "O", "O", "O", "O", "O", "O", "O", "O", "O", "O", "O", "O", "O", "O", "O", "O", "O", "O", "O", "O", "O", "O", "O", "O", "O", "O", "O", "O", "O", "O", "O", "O", "O", "O", "O", "O", "Sc", "Sc", "Sc", "Lu", "Lu", "Lu", "Lu", "Lu", "Lu", "Lu", "Sc", "Sc", "Sc", "La", "La", "La", "Bi", "Bi", "Bi", "La", "La", "La", "La", "Bi", "Bi", "Bi"], "cell": [[5.807, 0.0, 0.0], [0.0, 5.807, 0.0], [0.006105, 0.117062, 48.868464]], "positions": [[1.081574, 1.789092, 48.299526], [1.282701, 1.630131, 7.686718], [1.278588, 1.633016, 15.726697], [4.105435, 1.215801, 8.459251], [4.101837, 1.210572, 16.500245], [1.655731, 4.72151, 48.324941], [1.703078, 4.586597, 7.631417], [1.709298, 4.59042, 15.674964], [4.525813, 4.172267, 8.403951], [4.532981, 4.16361, 16.444222], [0.556872, -0.006577, 2.00711], [0.574773, 5.813658, 10.06506], [0.574084, 5.815475, 18.102356], [2.437437, 3.192359, 2.063553], [2.458952, 3.133105, 10.057774], [2.440946, 3.123961, 18.084814], [1.30064, 1.610153, 4.381045], [1.293091, 1.60723, 12.424127], [1.308518, 1.593535, 20.482535], [4.106689, 1.204193, 3.654886], [4.129736, 1.225763, 11.657829], [4.117702, 1.220571, 19.721585], [1.695204, 4.598614, 4.44011], [1.679535, 4.574335, 12.478173], [1.683867, 4.585943, 20.483821], [4.545705, 4.182962, 3.675927], [4.51618, 4.192867, 11.711875], [4.482789, 4.225164, 19.707473], [5.23664, 5.784375, 6.028853], [5.234497, 5.793439, 14.070943], [3.359555, 2.680135, 6.045939], [3.350319, 2.666992, 14.078228], [3.376896, 2.729826, 22.08507], [-0.072154, -0.027253, -0.000851], [5.807757, 5.804699, 8.045334], [5.808539, 5.806641, 16.089167], [2.904257, 2.901199, 8.045334], [2.905757, 2.89889, 16.08316], [5.804616, 5.818505, 4.034732], [5.808135, 5.803549, 12.068001], [5.797604, 5.805615, 20.108855], [2.922309, 2.898542, 4.034401], [2.904635, 2.900049, 12.068001], [2.901537, 2.911818, 20.091951], [2.904485, 5.573713, 2.135987], [2.957193, 5.580588, 10.06188], [2.953869, 5.578201, 18.094879], [5.802589, 2.834404, 2.029657], [5.719342, 2.79074, 10.061212], [5.723626, 2.805524, 18.101328], [2.854765, 0.226667, 6.037486], [2.852078, 0.219509, 14.074123], [0.097032, 3.032822, 6.034402], [0.089929, 3.009357, 14.07479], [0.072943, 3.003982, 22.236409], [1.202877, 1.644533, 23.759172], [1.085168, 1.802638, 31.864982], [1.082937, 1.834551, 40.086681], [4.047429, 1.038937, 24.537411], [4.019942, 1.104026, 32.800126], [4.012744, 1.131828, 41.013165], [3.928844, 0.921529, 0.346757], [1.815711, 4.727793, 23.830798], [1.794316, 4.785234, 32.021361], [1.790057, 4.814938, 40.240263], [4.755486, 4.027044, 24.725837], [4.72909, 4.086622, 32.956504], [4.72528, 4.117604, 41.175939], [4.759638, 3.961805, 0.24229], [0.61463, 0.186123, 26.219423], [0.620434, 0.265378, 34.419403], [0.615501, 0.292978, 42.626597], [2.189928, 3.12983, 26.311108], [2.189523, 3.157549, 34.509628], [2.178196, 3.183984, 42.721154], [1.17223, 1.823886, 28.871309], [1.173363, 1.862757, 37.094092], [1.190687, 1.862042, 45.313313], [3.936906, 1.140088, 27.9149], [3.941636, 1.181387, 36.138944], [3.931006, 1.199925, 44.33615], [1.87011, 4.703523, 28.704582], [1.87386, 4.745839, 36.911404], [1.847554, 4.758621, 45.108071], [4.642957, 4.023515, 27.735119], [4.642132, 4.064468, 35.956256], [4.631275, 4.092925, 44.173895], [5.264844, 5.745544, 22.114188], [5.189593, 5.620059, 30.411403], [5.195062, 5.661848, 38.630944], [5.183253, 5.716904, 46.823497], [3.629229, 2.730715, 30.318346], [3.625973, 2.769677, 38.54072], [3.611713, 2.762776, 46.735669], [5.848356, 5.803185, 24.214054], [5.810629, 5.84813, 32.410744], [5.806604, 5.882497, 40.627895], [2.90788, 2.886048, 24.218092], [2.907129, 2.94463, 32.410744], [2.903092, 2.973928, 40.631324], [2.912601, 2.865137, -0.013488], [5.80932, 5.827772, 28.311381], [5.811248, 5.867113, 36.525174], [5.803557, 5.905636, 44.71164], [2.911708, 2.927771, 28.312022], [2.907748, 2.963613, 36.525174], [2.894841, 2.976149, 44.740214], [2.935676, 5.580627, 26.245862], [2.93403, 5.614935, 34.472884], [2.926016, 5.635254, 42.680779], [5.756159, 2.747357, 26.253569], [5.73929, 2.78116, 34.461848], [5.732495, 2.818209, 42.68027], [2.870451, 0.212454, 22.198265], [2.879973, 0.276457, 30.356067], [2.881466, 0.312291, 38.577464], [2.837795, 0.328119, 46.755793], [0.079553, 3.112661, 30.364629], [0.076206, 3.146066, 38.5885], [0.059329, 3.204782, 46.820791]]}}, "run_times": ["r²SCAN relaxation of a strained layer in the DFT code, 4 runs (20 atoms): 92 to 220 s each on 16 vCPUs (AMD EPYC, Intel Xeon).", "r²SCAN bands and permittivity of a strained layer in the DFT code, 2 runs (20 atoms): 115 to 332 s each on 16 vCPUs (AMD EPYC, Intel Xeon).", "r²SCAN, HSE06, dielectric-dependent hybrid and spin–orbit levels of a strained layer in the DFT code, 2 runs (20 atoms): 273 to 302 s each on 16 vCPUs (AMD EPYC).", "r²SCAN relaxation of the superlattice (120 atoms): 650 s on 16 vCPUs (Intel Xeon)."]}